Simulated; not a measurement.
{"series": "on hydroxylated monoclinic HfO₂(-111), with 2.3 terminal OH and 2.3 bridging OH per nm²: H₂O replaces one NEtMe of grafted Hf(NEtMe)₄", "what_changes": "the number of ligands lost to the surface before", "about": "These values are gathered from the members' own records, and the series may have further members that aren't given here. A pair of members is compared in the methods that have both. The methods disagree on it if two put it in opposite orders, each by more than any stated margin, and it's otherwise too close to tell if one is within that margin. Signs are counted likewise. A percentage is null where the mean size is within the margin. Agreement between methods doesn't show that they're right.", "quantities": [{"quantity": "the barrier from the lowest earlier minimum on the surface to the saddle, in eV", "methods_and_checks": ["Plane-wave PAW DFT on slabs in the DFT code, with no zero-point terms. A learned potential proposed the structures, r²SCAN+rVV10 converged them, and any other method is a single point on those. This sort of step missed our check against measurements. Against 4 measured apparent activation energies, of silanes with silica's OH and of water with Al–CH₃, with zero-point terms added, r²SCAN+rVV10 was off by 0.27 eV on average (31% of their mean size), and too low in 2. On the same structures the error was 0.26 eV (30%) in HSE06-D3(BJ), 0.28 eV (33%) in rev-vdW-DF2, 0.48 eV (56%) in RPBE. Of 5 differences over 0.3 eV between those cases, r²SCAN+rVV10 had the right sign in 3, and was off by 0.45 eV (55%) on average. One reference was measured in supercritical CO₂, and one is our slope through two measured rates. No barrier of a metal precursor, or on a nitride, was checked. As a rough test of energies, one molecule's ligand exchanges in r²SCAN+rVV10 released this share of a whole cycle's measured heat, which includes the film's condensation: 72% for Al₂O₃. RPBE has no dispersion term, so can put a state that dispersion binds, as it does a large adsorbed molecule, far too high. The methods' agreement is therefore also counted without it."], "members": [{"member": "1", "note": "Its own record lists a doubt. It counts from the gas bound at another site.", "r²SCAN+rVV10": 1.23, "HSE06-D3(BJ)": 1.25, "rev-vdW-DF2": 1.17, "RPBE": 1.12, "ωB97M-V": 1.31}, {"member": "2", "note": "Its own record lists a doubt. Its largest rise ends at a product far above its lowest.", "r²SCAN+rVV10": 0.77, "HSE06-D3(BJ)": 0.82, "rev-vdW-DF2": 0.7, "RPBE": 0.64, "ωB97M-V": 0.92}], "agreement": {"margin": 0.03, "all methods but RPBE": {"on_each_member's_sign": {"agree": 2, "disagree": 0}, "on_each_pair's_order": {"agree": 1, "disagree": 0}}, "all methods": {"on_each_member's_sign": {"agree": 2, "disagree": 0}, "on_each_pair's_order": {"agree": 1, "disagree": 0}}, "HSE06-D3(BJ) against r²SCAN+rVV10": {"on_each_member's_sign": {"agree": 2, "disagree": 0}, "on_each_pair's_order": {"agree": 1, "disagree": 0}, "mean_difference": 0.035, "mean_absolute_difference_as_percent_of_the_mean_size": 3.5, "mean_absolute_difference_in_changes_between_members_as_percent_of_their_mean_size": 6.5}, "rev-vdW-DF2 against r²SCAN+rVV10": {"on_each_member's_sign": {"agree": 2, "disagree": 0}, "on_each_pair's_order": {"agree": 1, "disagree": 0}, "mean_difference": -0.065, "mean_absolute_difference_as_percent_of_the_mean_size": 6.5, "mean_absolute_difference_in_changes_between_members_as_percent_of_their_mean_size": 2.2}, "ωB97M-V against r²SCAN+rVV10": {"on_each_member's_sign": {"agree": 2, "disagree": 0}, "on_each_pair's_order": {"agree": 1, "disagree": 0}, "mean_difference": 0.115, "mean_absolute_difference_as_percent_of_the_mean_size": 11.5, "mean_absolute_difference_in_changes_between_members_as_percent_of_their_mean_size": 15.2}, "RPBE against r²SCAN+rVV10": {"on_each_member's_sign": {"agree": 2, "disagree": 0}, "on_each_pair's_order": {"agree": 1, "disagree": 0}, "mean_difference": -0.12, "mean_absolute_difference_as_percent_of_the_mean_size": 12.0, "mean_absolute_difference_in_changes_between_members_as_percent_of_their_mean_size": 4.3}}}, {"quantity": "the largest rise on the whole way from the reactants to the products, any desorption included, in eV", "methods_and_checks": ["Plane-wave PAW DFT on slabs in the DFT code, with no zero-point terms. A learned potential proposed the structures, r²SCAN+rVV10 converged them, and any other method is a single point on those. This sort of step missed our check against measurements. Against 4 measured apparent activation energies, of silanes with silica's OH and of water with Al–CH₃, with zero-point terms added, r²SCAN+rVV10 was off by 0.27 eV on average (31% of their mean size), and too low in 2. On the same structures the error was 0.26 eV (30%) in HSE06-D3(BJ), 0.28 eV (33%) in rev-vdW-DF2, 0.48 eV (56%) in RPBE. Of 5 differences over 0.3 eV between those cases, r²SCAN+rVV10 had the right sign in 3, and was off by 0.45 eV (55%) on average. One reference was measured in supercritical CO₂, and one is our slope through two measured rates. No barrier of a metal precursor, or on a nitride, was checked. As a rough test of energies, one molecule's ligand exchanges in r²SCAN+rVV10 released this share of a whole cycle's measured heat, which includes the film's condensation: 72% for Al₂O₃. RPBE has no dispersion term, so can put a state that dispersion binds, as it does a large adsorbed molecule, far too high. The methods' agreement is therefore also counted without it."], "members": [{"member": "1", "note": "Its own record lists a doubt. It counts from the gas bound at another site.", "r²SCAN+rVV10": 1.23, "HSE06-D3(BJ)": 1.25, "rev-vdW-DF2": 1.17, "RPBE": 1.12, "ωB97M-V": 1.31}, {"member": "2", "note": "Its own record lists a doubt. Its largest rise ends at a product far above its lowest.", "r²SCAN+rVV10": 1.44, "HSE06-D3(BJ)": 1.42, "rev-vdW-DF2": 1.18, "RPBE": 0.64, "ωB97M-V": 1.54}], "agreement": {"margin": 0.03, "all methods but RPBE": {"on_each_member's_sign": {"agree": 2, "disagree": 0}, "on_each_pair's_order": {"agree": 0, "disagree": 0, "too_close_to_tell": 1}}, "all methods": {"on_each_member's_sign": {"agree": 2, "disagree": 0}, "on_each_pair's_order": {"agree": 0, "disagree": 1}}, "HSE06-D3(BJ) against r²SCAN+rVV10": {"on_each_member's_sign": {"agree": 2, "disagree": 0}, "on_each_pair's_order": {"agree": 1, "disagree": 0}, "mean_difference": 0.0, "mean_absolute_difference_as_percent_of_the_mean_size": 1.5, "mean_absolute_difference_in_changes_between_members_as_percent_of_their_mean_size": 19.0}, "rev-vdW-DF2 against r²SCAN+rVV10": {"on_each_member's_sign": {"agree": 2, "disagree": 0}, "on_each_pair's_order": {"agree": 0, "disagree": 0, "too_close_to_tell": 1}, "mean_difference": -0.16, "mean_absolute_difference_as_percent_of_the_mean_size": 12.0, "mean_absolute_difference_in_changes_between_members_as_percent_of_their_mean_size": 95.2}, "ωB97M-V against r²SCAN+rVV10": {"on_each_member's_sign": {"agree": 2, "disagree": 0}, "on_each_pair's_order": {"agree": 1, "disagree": 0}, "mean_difference": 0.09, "mean_absolute_difference_as_percent_of_the_mean_size": 6.7, "mean_absolute_difference_in_changes_between_members_as_percent_of_their_mean_size": 9.5}, "RPBE against r²SCAN+rVV10": {"on_each_member's_sign": {"agree": 2, "disagree": 0}, "on_each_pair's_order": {"agree": 0, "disagree": 1}, "mean_difference": -0.455, "mean_absolute_difference_as_percent_of_the_mean_size": 34.1, "mean_absolute_difference_in_changes_between_members_as_percent_of_their_mean_size": 328.6}}}, {"quantity": "the saddle's energy from the gas, in eV", "methods_and_checks": ["Plane-wave PAW DFT on slabs in the DFT code, with no zero-point terms. A learned potential proposed the structures, r²SCAN+rVV10 converged them, and any other method is a single point on those. This sort of step missed our check against measurements. Against 4 measured apparent activation energies, of silanes with silica's OH and of water with Al–CH₃, with zero-point terms added, r²SCAN+rVV10 was off by 0.27 eV on average (31% of their mean size), and too low in 2. On the same structures the error was 0.26 eV (30%) in HSE06-D3(BJ), 0.28 eV (33%) in rev-vdW-DF2, 0.48 eV (56%) in RPBE. Of 5 differences over 0.3 eV between those cases, r²SCAN+rVV10 had the right sign in 3, and was off by 0.45 eV (55%) on average. One reference was measured in supercritical CO₂, and one is our slope through two measured rates. No barrier of a metal precursor, or on a nitride, was checked. As a rough test of energies, one molecule's ligand exchanges in r²SCAN+rVV10 released this share of a whole cycle's measured heat, which includes the film's condensation: 72% for Al₂O₃. RPBE has no dispersion term, so can put a state that dispersion binds, as it does a large adsorbed molecule, far too high. The methods' agreement is therefore also counted without it."], "members": [{"member": "1", "note": "Its own record lists a doubt.", "r²SCAN+rVV10": -0.11, "HSE06-D3(BJ)": 0.02, "rev-vdW-DF2": 0.01, "RPBE": 0.61, "ωB97M-V": -0.02}, {"member": "2", "note": "Its own record lists a doubt. Its largest rise ends at a product far above its lowest.", "r²SCAN+rVV10": -0.62, "HSE06-D3(BJ)": -0.45, "rev-vdW-DF2": -0.49, "RPBE": 0.04, "ωB97M-V": -0.39}], "agreement": {"margin": 0.03, "all methods but RPBE": {"on_each_member's_sign": {"agree": 1, "disagree": 0, "too_close_to_tell": 1}, "on_each_pair's_order": {"agree": 1, "disagree": 0}}, "all methods": {"on_each_member's_sign": {"agree": 0, "disagree": 2}, "on_each_pair's_order": {"agree": 1, "disagree": 0}}, "HSE06-D3(BJ) against r²SCAN+rVV10": {"on_each_member's_sign": {"agree": 1, "disagree": 0, "too_close_to_tell": 1}, "on_each_pair's_order": {"agree": 1, "disagree": 0}, "mean_difference": 0.15, "mean_absolute_difference_as_percent_of_the_mean_size": 41.1, "mean_absolute_difference_in_changes_between_members_as_percent_of_their_mean_size": 7.8}, "rev-vdW-DF2 against r²SCAN+rVV10": {"on_each_member's_sign": {"agree": 1, "disagree": 0, "too_close_to_tell": 1}, "on_each_pair's_order": {"agree": 1, "disagree": 0}, "mean_difference": 0.125, "mean_absolute_difference_as_percent_of_the_mean_size": 34.2, "mean_absolute_difference_in_changes_between_members_as_percent_of_their_mean_size": 2.0}, "ωB97M-V against r²SCAN+rVV10": {"on_each_member's_sign": {"agree": 1, "disagree": 0, "too_close_to_tell": 1}, "on_each_pair's_order": {"agree": 1, "disagree": 0}, "mean_difference": 0.16, "mean_absolute_difference_as_percent_of_the_mean_size": 43.8, "mean_absolute_difference_in_changes_between_members_as_percent_of_their_mean_size": 27.5}, "RPBE against r²SCAN+rVV10": {"on_each_member's_sign": {"agree": 0, "disagree": 2}, "on_each_pair's_order": {"agree": 1, "disagree": 0}, "mean_difference": 0.69, "mean_absolute_difference_as_percent_of_the_mean_size": 189.0, "mean_absolute_difference_in_changes_between_members_as_percent_of_their_mean_size": 11.8}}}, {"quantity": "the adsorption energy, in eV", "methods_and_checks": ["Plane-wave PAW DFT on slabs in the DFT code, with no zero-point terms. A learned potential proposed the structures, r²SCAN+rVV10 converged them, and any other method is a single point on those. This sort of step missed our check against measurements. Against 4 measured apparent activation energies, of silanes with silica's OH and of water with Al–CH₃, with zero-point terms added, r²SCAN+rVV10 was off by 0.27 eV on average (31% of their mean size), and too low in 2. On the same structures the error was 0.26 eV (30%) in HSE06-D3(BJ), 0.28 eV (33%) in rev-vdW-DF2, 0.48 eV (56%) in RPBE. Of 5 differences over 0.3 eV between those cases, r²SCAN+rVV10 had the right sign in 3, and was off by 0.45 eV (55%) on average. One reference was measured in supercritical CO₂, and one is our slope through two measured rates. No barrier of a metal precursor, or on a nitride, was checked. As a rough test of energies, one molecule's ligand exchanges in r²SCAN+rVV10 released this share of a whole cycle's measured heat, which includes the film's condensation: 72% for Al₂O₃. RPBE has no dispersion term, so can put a state that dispersion binds, as it does a large adsorbed molecule, far too high. The methods' agreement is therefore also counted without it."], "members": [{"member": "1", "note": "Its own record lists a doubt.", "r²SCAN+rVV10": -1.34, "HSE06-D3(BJ)": -1.23, "rev-vdW-DF2": -1.15, "RPBE": -0.51, "ωB97M-V": -1.32}, {"member": "2", "note": "Its own record lists a doubt. Its largest rise ends at a product far above its lowest.", "r²SCAN+rVV10": -1.4, "HSE06-D3(BJ)": -1.26, "rev-vdW-DF2": -1.19, "RPBE": -0.6, "ωB97M-V": -1.32}], "agreement": {"margin": 0.03, "all methods but RPBE": {"on_each_member's_sign": {"agree": 2, "disagree": 0}, "on_each_pair's_order": {"agree": 0, "disagree": 0, "too_close_to_tell": 1}}, "all methods": {"on_each_member's_sign": {"agree": 2, "disagree": 0}, "on_each_pair's_order": {"agree": 0, "disagree": 0, "too_close_to_tell": 1}}, "HSE06-D3(BJ) against r²SCAN+rVV10": {"on_each_member's_sign": {"agree": 2, "disagree": 0}, "on_each_pair's_order": {"agree": 0, "disagree": 0, "too_close_to_tell": 1}, "mean_difference": 0.125, "mean_absolute_difference_as_percent_of_the_mean_size": 9.1, "mean_absolute_difference_in_changes_between_members_as_percent_of_their_mean_size": 50.0}, "rev-vdW-DF2 against r²SCAN+rVV10": {"on_each_member's_sign": {"agree": 2, "disagree": 0}, "on_each_pair's_order": {"agree": 1, "disagree": 0}, "mean_difference": 0.2, "mean_absolute_difference_as_percent_of_the_mean_size": 14.6, "mean_absolute_difference_in_changes_between_members_as_percent_of_their_mean_size": 33.3}, "ωB97M-V against r²SCAN+rVV10": {"on_each_member's_sign": {"agree": 2, "disagree": 0}, "on_each_pair's_order": {"agree": 0, "disagree": 0, "too_close_to_tell": 1}, "mean_difference": 0.05, "mean_absolute_difference_as_percent_of_the_mean_size": 3.6, "mean_absolute_difference_in_changes_between_members_as_percent_of_their_mean_size": 100.0}, "RPBE against r²SCAN+rVV10": {"on_each_member's_sign": {"agree": 2, "disagree": 0}, "on_each_pair's_order": {"agree": 1, "disagree": 0}, "mean_difference": 0.815, "mean_absolute_difference_as_percent_of_the_mean_size": 59.5, "mean_absolute_difference_in_changes_between_members_as_percent_of_their_mean_size": 50.0}}}, {"quantity": "the reaction energy, in eV", "methods_and_checks": ["Plane-wave PAW DFT on slabs in the DFT code, with no zero-point terms. A learned potential proposed the structures, r²SCAN+rVV10 converged them, and any other method is a single point on those. This sort of step missed our check against measurements. Against 4 measured apparent activation energies, of silanes with silica's OH and of water with Al–CH₃, with zero-point terms added, r²SCAN+rVV10 was off by 0.27 eV on average (31% of their mean size), and too low in 2. On the same structures the error was 0.26 eV (30%) in HSE06-D3(BJ), 0.28 eV (33%) in rev-vdW-DF2, 0.48 eV (56%) in RPBE. Of 5 differences over 0.3 eV between those cases, r²SCAN+rVV10 had the right sign in 3, and was off by 0.45 eV (55%) on average. One reference was measured in supercritical CO₂, and one is our slope through two measured rates. No barrier of a metal precursor, or on a nitride, was checked. As a rough test of energies, one molecule's ligand exchanges in r²SCAN+rVV10 released this share of a whole cycle's measured heat, which includes the film's condensation: 72% for Al₂O₃. RPBE has no dispersion term, so can put a state that dispersion binds, as it does a large adsorbed molecule, far too high. The methods' agreement is therefore also counted without it."], "members": [{"member": "1", "note": "Its own record lists a doubt.", "r²SCAN+rVV10": -0.92, "HSE06-D3(BJ)": -0.84, "rev-vdW-DF2": -0.91, "RPBE": -1.79, "ωB97M-V": -0.84}, {"member": "2", "note": "Its own record lists a doubt. Its largest rise ends at a product far above its lowest.", "r²SCAN+rVV10": -0.71, "HSE06-D3(BJ)": -0.58, "rev-vdW-DF2": -0.7, "RPBE": -1.5, "ωB97M-V": -0.62}], "agreement": {"margin": 0.03, "all methods but RPBE": {"on_each_member's_sign": {"agree": 2, "disagree": 0}, "on_each_pair's_order": {"agree": 1, "disagree": 0}}, "all methods": {"on_each_member's_sign": {"agree": 2, "disagree": 0}, "on_each_pair's_order": {"agree": 1, "disagree": 0}}, "HSE06-D3(BJ) against r²SCAN+rVV10": {"on_each_member's_sign": {"agree": 2, "disagree": 0}, "on_each_pair's_order": {"agree": 1, "disagree": 0}, "mean_difference": 0.105, "mean_absolute_difference_as_percent_of_the_mean_size": 12.9, "mean_absolute_difference_in_changes_between_members_as_percent_of_their_mean_size": 23.8}, "rev-vdW-DF2 against r²SCAN+rVV10": {"on_each_member's_sign": {"agree": 2, "disagree": 0}, "on_each_pair's_order": {"agree": 1, "disagree": 0}, "mean_difference": 0.01, "mean_absolute_difference_as_percent_of_the_mean_size": 1.2, "mean_absolute_difference_in_changes_between_members_as_percent_of_their_mean_size": 0.0}, "ωB97M-V against r²SCAN+rVV10": {"on_each_member's_sign": {"agree": 2, "disagree": 0}, "on_each_pair's_order": {"agree": 1, "disagree": 0}, "mean_difference": 0.085, "mean_absolute_difference_as_percent_of_the_mean_size": 10.4, "mean_absolute_difference_in_changes_between_members_as_percent_of_their_mean_size": 4.8}, "RPBE against r²SCAN+rVV10": {"on_each_member's_sign": {"agree": 2, "disagree": 0}, "on_each_pair's_order": {"agree": 1, "disagree": 0}, "mean_difference": -0.83, "mean_absolute_difference_as_percent_of_the_mean_size": 101.8, "mean_absolute_difference_in_changes_between_members_as_percent_of_their_mean_size": 38.1}}}]}